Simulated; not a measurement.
{"formula": "RbCu2VS4", "space_group": "Ama2", "property": "relaxed structure and ground state", "method": {"name": "r²SCAN+D3", "program": "dft", "in_general": "The crystal is relaxed with density functional theory in a plane-wave PAW code, using r²SCAN+D3, with spin. That is r²SCAN, a meta-GGA functional, with the D3(BJ) correction for dispersion forces. DFT starts from a learned potential's guess (PET-MAD or PET-OMat) where that lies near the starting structure, and from the starting structure too where the guess goes far. A few collinear magnetic orders are tried wherever a moment survives, and the relaxation keeps the starting symmetry unless such an order lowers it. All this is at 0 K, for perfectly ordered crystals, without zero-point energy, spin–orbit coupling or a Hubbard U. D3 adds an attraction between pairs of atoms, whose strength goes by their elements and their numbers of neighbours. It is used with Becke–Johnson damping and without its three-body term. D4 has one, but its pair terms differ too, since they depend on charges and have other fitted numbers. In the binding between layers, chains or molecules, that difference outweighed the triples in about half of 38 crystals that we compared. For some elements the pairs' strength can change abruptly with the number of neighbours, which put steps of up to 75 meV per atom in the energies of their measured crystals as we scaled the cells. Such steps turned up with Cr, Mn, Fe, Co, Ni, Ge, Mo, Tc, Ru, Pd, In, Sn, W, Re, Tl and Pb, though seldom with some of them."}, "structure": {"cell": {"a": 7.292, "b": 18.051, "c": 5.359}, "sites": [["Rb", "4b", 0.25, 0.1824, 0], ["Cu", "4a", 0, 0, 0.2663], ["Cu", "4b", 0.25, 0.3942, 0.2474], ["V", "4b", 0.25, 0.3915, 0.7479], ["S", "4b", 0.25, 0.2955, 0.5101], ["S", "4b", 0.25, 0.4926, 0.5128], ["S", "8c", 0.0059, 0.3923, 0.9838]], "relaxed_in": "r²SCAN+D3", "starting_structure": "a measured one from the Crystallography Open Database", "before_relaxation": {"space_group": "Ama2", "cell": {"a": 7.382, "b": 18.187, "c": 5.413}, "sites": [["Rb", "4b", 0.25, 0.1822, 0], ["Cu", "4a", 0, 0, 0.2703], ["Cu", "4b", 0.25, 0.3943, 0.2479], ["V", "4b", 0.25, 0.3911, 0.7486], ["S", "4b", 0.25, 0.296, 0.5118], ["S", "4b", 0.25, 0.4924, 0.5159], ["S", "8c", 0.0076, 0.3908, 0.9807]]}}, "values": {"volume_Å3_per_atom": 22.04, "density_g_per_cm3": 3.69, "formation_energy_eV_per_atom": -0.96, "band_gap_eV": 1.27, "least_direct_gap_eV": 1.4, "magnetic_order": "none"}, "measured": ["Measured at an unlisted temperature: a = 7.382 Å, b = 18.187 Å and c = 5.413 Å (Tillinski et al., Acta Crystallographica C, 2001; COD 2011900). The relaxed volume is 2.9% smaller. In the measured cell, the relaxed fractional coordinates put every atom within 0.04 Å of its measured place."], "notes_on_the_results": {"notes": ["Relaxed RbCu₂VS₄: space group Ama2, 16 atoms in the primitive cell, 22.04 Å³ per atom, 3.69 g/cm³", "Neighbours: Rb has 9 S at 3.33 to 3.67 Å [2 more S at 4.19 Å]. Cu1 and Cu2 have 4 S at 2.27 to 2.28 Å and 2 V at 2.68 Å [CuS₄ tetrahedron, angles 103 to 118°]. V has 4 S (1 at 2.15, 2 at 2.18 and 1 at 2.22 Å) and 4 Cu at 2.68 Å [VS₄ tetrahedron]. S1 has 1 V at 2.15 Å, 1 Cu at 2.27 Å (V–S–Cu 75°) and 4 Rb (1 at 3.33, 1 at 3.41 and 2 at 3.67 Å). S2 has 1 V at 2.22 Å, 3 Cu at 2.28 Å and 1 Rb at 3.43 Å. S3 has 1 V at 2.18 Å, 2 Cu at 2.27 Å and 2 Rb at 3.47 and 3.60 Å. The shortest Cu–Cu distance is 3.65 Å.", "Formation energy: −0.960 eV per atom, from bcc Rb (space group Im-3m), fcc Cu (space group Fm-3m), bcc V (space group Im-3m) and orthorhombic S₈ (space group Fddd).", "Magnetism: no moments survive from a start with parallel spins.", "Band gap (r²SCAN+D3): 1.27 eV, indirect, from the zone-boundary point k = (0, 0.5, 0.5) to Γ. The least direct gap is 1.40 eV, at the zone-boundary point k = (0, 0.5, 0.5). Here k is in the reciprocal axes of the conventional cell."]}, "run_times": {"this_calculation": ["r²SCAN+D3 single point, 2 runs (16 atoms): 37 s (36 k-points, spin-polarised) and 43 s (135 k-points) on 4 vCPUs (Intel Xeon).", "r²SCAN+D3 relaxation (16 atoms, 36 k-points, 5 steps): 8 s on 16 vCPUs (AMD EPYC).", "r²SCAN+D3 single point with band energies, 2 runs (16 atoms, 36 k-points): 12 s (bands at 63 k-points) and 22 s (bands at 37 k-points) on 16 vCPUs.", "r²SCAN+D3 single point with band energies (16 atoms, 36 k-points, bands at 7 k-points): 21 s on 4 vCPUs (Intel Xeon).", "s-dftd3, D3 dispersion energies at several volumes (16 atoms): 1 s on 4 vCPUs (AMD EPYC).", "Together these used 18 vCPU-minutes."]}}